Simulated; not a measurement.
{"formula": "InNb3(PO4)6", "space_group": "R3", "property": "Pockels effect", "method": {"name": "r²SCAN perturbation theory for χ⁽²⁾, the Raman tensors, the Born charges and the vibrations at Γ, in a clamped cell at 0 K and at low optical frequency", "program": "The DFT code, with our own scripts for combining those by Veithen, Gonze and Ghosez's formula", "known_error": "In our tests on ten bulk crystals with gaps over 1.5 eV in r²SCAN, a main entry was typically 16% from the measured one and 0.6 to 1.3 times it, but three or four times off against films of AlN and GaN, and other entries were rougher."}, "notes": ["r is in Voigt's notation, with x along a and z along c. Symmetry gives the entries that aren't listed, and all change sign in the inverted crystal.", "Each largest value is over all polarisations of the light and directions of the field. The field's sense, which isn't given, is the one that makes r positive, and its parts' signs follow that.", "A field E changes the refractive index n by −n³rE/2.", "The remaining notes are on the crystal's structure and ground state.", "In a wide-gap oxide of Ti, V, Nb, Ta, Mo or W, the gap in r²SCAN is typically 0 to 15% below the measured edge of absorption, by our tests."], "structure": {"cell": {"a": 8.691, "c": 22.374}, "sites": [["In", "3a", 0, 0, 0.0006], ["Nb", "3a", 0, 0, 0.2186], ["Nb", "3a", 0, 0, 0.5009], ["Nb", "3a", 0, 0, 0.7171], ["P", "9b", 0.0019, 0.7181, 0.1087], ["P", "9b", 0.0557, 0.3835, 0.2763], ["O", "9b", 0.0058, 0.8136, 0.4545], ["O", "9b", 0.0174, 0.1902, 0.2689], ["O", "9b", 0.0531, 0.8432, 0.7647], ["O", "9b", 0.0616, 0.8389, 0.0558], ["O", "9b", 0.1588, 0.4811, 0.2199], ["O", "9b", 0.1594, 0.6874, 0.8322], ["O", "9b", 0.1704, 0.4431, 0.6143], ["O", "9b", 0.1803, 0.4631, 0.3307]], "relaxed_in": "r²SCAN", "starting_structure": "a guess, made by putting other elements into another crystal's structure, and relaxing or resizing it with learned potentials"}, "values": {"largest_r_pm_per_V": 2.33, "largest_n3r_pm_per_V": 13.2, "largest_n3r_over_the_permittivity_along_the_field_pm_per_V": 1.24, "of_the_largest_r": {"light_polarised": "along c", "field": "along c", "electrons_part_pm_per_V": 0.87, "ions_part_pm_per_V": 1.47, "clamped_permittivity_along_the_field": 10.6, "vibrations_that_give_most": [{"frequency_cm-1": 335, "part_pm_per_V": 0.6, "kinetic_energy": "76% on O and 19% on Nb"}, {"frequency_cm-1": 282, "part_pm_per_V": 0.5, "kinetic_energy": "64% on O and 30% on Nb"}, {"frequency_cm-1": 918, "part_pm_per_V": 0.32, "kinetic_energy": "64% on O and 36% on P"}]}, "r_pm_per_V": {"r33": 2.33, "r11": 1.33, "r22": -0.78, "r13": -0.64, "r41": -0.14, "r51": -0.1}, "electrons_parts_pm_per_V": {"r33": 0.87, "r11": 0.54, "r22": -0.38, "r13": -0.27, "r41": 0.0, "r51": -0.28}, "ions_parts_pm_per_V": {"r33": 1.47, "r11": 0.79, "r22": -0.4, "r13": -0.37, "r41": -0.14, "r51": 0.18}, "refractive_indices_for_light_polarised": {"across c": 1.815, "along c": 1.782}}, "ground_state": {"method": "r²SCAN", "program": "dft", "energy_above_hull_meV_per_atom": 0, "magnetic_order": "none"}, "notes_on_the_results": {"notes": ["The electrons' response keeps r²SCAN's own gap, which is about 3.5 eV on its k-mesh, though a mesh can miss the band edges. The cell is clamped, as above its acoustic resonances, so the part that a piezoelectric strain adds is left out.", "The product n³r is largest for about the same light and field as r.", "The ratio of n³r to the clamped permittivity along the field is largest for about the same light and field as r."]}, "run_times": {"this_property": ["r²SCAN DFPT Raman tensors and χ⁽²⁾ with their ground state (34 atoms, 2×2×2 k-mesh, further k-points of its own for the field's response): 67 s on 16 vCPUs (AMD EPYC).", "r²SCAN DFPT Γ-point phonons, permittivity and Born charges with their ground state (34 atoms, 25 k-points, further k-points of its own for the field's response): 70 s on 16 vCPUs (AMD EPYC).", "Together these used 37 vCPU-minutes."]}}